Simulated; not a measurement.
{"formula": "BaCoAuP", "space_group": "P4/nmm", "property": "relaxed structure and formation energy", "method": {"name": "r²SCAN", "program": "dft", "known_error": "On magnetic metals in our tests, it missed measured formation enthalpies by 0.08 eV per atom and volumes by 2% on average. Its competing phases and elements may have used any of our builds. Put on one zero, their energies agreed within 0.13 meV per atom in nine of ten, but about one magnetic run in fifty ended in another state."}, "notes": ["A learned potential took the relaxation's first steps, and DFT finished it. No distortion of lower symmetry was looked for, except any that an order of spins or orbitals brings, so the crystal may be unstable against one.", "The values with spin–orbit coupling rest on a further run, with no atom moved and the spins started along c. All the others leave it out.", "The hull is built from a list of measured and predicted phases of these elements, in the same method. Most of those were relaxed by a learned potential and then loosely by DFT, which in a few left the potential's cell as it was.", "In our tests the cohesive energies of 22 transition metals missed by 0.4 eV per atom on average, and a compound carries its elements' errors in proportion.", "The states at the Fermi level are averaged over about 0.1 eV.", "Our list of phases has no other structure of this formula, so none was compared.", "r²SCAN puts the magnetic metals Cr, Fe and Co too low in energy beside many of their compounds, so one that has been made can seem unstable, most of all where that element is among its competing phases. In our tests, the formation energies of CoSb, Co₂P, Zr₂Co, HfCo₂, FeGe, FeSi and Cr₃Si lay about 0.1 to 0.2 eV per atom above measured ones, but those of Pt's alloys with Cr or Fe (CrPt₃, FePt, FePt₃ and Fe₃Pt) lay about as far below.", "r²SCAN can give a metal moments that are too large, or that the real one lacks, and can choose the wrong order."], "caution": "Some of these results are doubtful; see the notes after them.", "values": {"formation_energy_eV_per_atom": -0.758, "energy_above_hull_meV_per_atom": 85, "cohesive_energy_eV_per_atom": 4.15, "band_gap_eV": 0.0, "states_at_fermi_level_per_eV_per_atom": 0.57, "unenhanced_sommerfeld_coefficient_mJ_per_K2_per_mol_of_atoms": 1.33, "density_g_per_cm3": 8.22, "volume_Å3_per_atom": 21.42, "magnetic_order": "ferromagnetic", "kind_of_order_is_decided_in_this_method": false, "net_moment_μB_per_formula_unit": 0.72, "formation_energy_with_spin_orbit_eV_per_atom": -0.758, "band_gap_with_spin_orbit_eV": 0.0, "states_at_fermi_level_with_spin_orbit_per_eV_per_atom": 0.56, "dimensions_of_bonding": 3, "is_polar": false, "nearest_neighbours_Å": {"Co–P": 2.22, "Au–Au": 2.74, "Ba–P": 3.28}, "neighbours": {"Ba": "4 P at 3.28 Å and 4 Au at 3.42 Å [1 more P at 3.96 Å]", "Co": "4 P at 2.22 Å and 4 Co at 2.74 Å [CoP₄ tetrahedron, angles 104 to 122°]", "Au": "4 Au at 2.74 Å and 4 Ba at 3.42 Å", "P": "4 Co at 2.22 Å and 4 Ba at 3.28 Å [PCo₄Ba₄ square antiprism]"}, "shortest_distances_of_other_pairs_Å": {"Ba–Co": 3.47, "Ba–Ba": 3.88}, "lowest_mixture_of_other_formulas": [{"formula": "BaCo2P2", "space_group": "I4/mmm", "share_of_atoms": 0.625, "formation_energy_eV_per_atom": -0.859, "structure_is_by_analogy": true}, {"formula": "BaAu2", "space_group": "P6/mmm", "share_of_atoms": 0.375, "formation_energy_eV_per_atom": -0.816, "structure_is_from": "the Materials Project"}], "energy_above_that_mixture_meV_per_atom": 85}, "structure": {"origin_choice": 2, "cell": {"a": 3.88, "c": 11.386}, "sites": [["Ba", "2c", 0.25, 0.25, 0.2531], ["Co", "2a", 0.75, 0.25, 0], ["Au", "2b", 0.75, 0.25, 0.5], ["P", "2c", 0.25, 0.25, 0.9052]], "relaxed_in": "r²SCAN", "before_relaxation": {"source": "a calculated one from the Alexandria database", "space_group": "P4/nmm", "origin_choice": 2, "cell": {"a": 3.908, "c": 11.498}, "sites": [["Ba", "2c", 0.25, 0.25, 0.2518], ["Co", "2a", 0.75, 0.25, 0], ["Au", "2b", 0.75, 0.25, 0.5], ["P", "2c", 0.25, 0.25, 0.9036]]}}, "notes_on_the_results": {"notes": ["Through its 4 P, Ba shares edges with 4 Ba and 4 Co, and corners with 4 Ba (Ba–P–Ba 113°) and 8 Co. Through its 4 P, Co shares edges with 4 Ba and 4 Co, and corners with 8 Ba and 4 Co (Co–P–Co 122°). That count leaves out Au.", "The formation energy is relative to bcc Ba, ferromagnetic fcc Co (lower in r²SCAN than its usual form), fcc Au and black P (measured enthalpies usually start from red P or else from white P, which lies higher).", "The magnetic order is undecided, since the lowest states are too close to rank with confidence."]}, "run_times": {"relaxation_and_ground_state": ["The learned potential PET-OMat, first guess at the structure, which DFT may not use (8 atoms): 10 s on 4 vCPUs (AMD EPYC).", "r²SCAN single point, 8 runs: from 10 s (8 atoms, 256 k-points, light settings) to 94 s (16 atoms, 128 k-points, spin-polarised, light settings) on 4 vCPUs (Intel Xeon), summing to 5.0 min.", "r²SCAN single point, 9 runs (spin-polarised): from 16 s (16 atoms, 128 k-points, light settings) to 69 s (32 atoms, 64 k-points, light settings) on 16 vCPUs (Intel Xeon), summing to 5.3 min.", "r²SCAN relaxation (8 atoms, 256 k-points, spin-polarised, 5 steps): 16 s on 16 vCPUs (Intel Xeon).", "r²SCAN single point (8 atoms, 256 k-points, spin-polarised, light settings): 85 s on 4 vCPUs (Intel Xeon).", "r²SCAN single point with band energies (8 atoms, 648 k-points, bands at 126 k-points, spin-polarised): 13 s on 16 vCPUs (Intel Xeon).", "r²SCAN single point with density of states (8 atoms, 128 k-points, 1,024-point k-mesh for the density of states, spin-polarised): 21 s on 16 vCPUs (Intel Xeon).", "r²SCAN+SOC single point with density of states (8 atoms, 128 k-points, 1,024-point k-mesh for the density of states): 66 s on 16 vCPUs (Intel Xeon).", "Together these used 2.4 vCPU-hours."]}}